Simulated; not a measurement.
{"formula": "K2PmSmSe4", "space_group": "P2/m", "property": "band gap", "method": {"name": "HSE06, without phonons or spin–orbit coupling", "program": "our DFT code", "known_error": "In our tests on six semiconductors with 4f electrons in the core, HSE06's gap was narrower than the measured one, mostly an edge of absorption, by 0.35 eV on average and by up to 0.6."}, "notes": ["Real 4f levels can lie within the gap, and absorb light below it.", "Coordinates of k are in the reciprocal axes of the conventional cell.", "The remaining notes are on the crystal's structure and ground state.", "Pm and Sm are calculated as trivalent, with their 4f electrons held in the core, so those moments and levels are left out. Their PAW files are pslibrary's, regenerated with an added f projector that was set by agreement with VASP.", "Sm's empty 4f level may really lie below the conduction band, and narrow the gap."], "structure": {"cell": {"a": 7.392, "b": 4.267, "c": 7.958, "beta": 108.05}, "sites": [["K", "1a", 0, 0, 0], ["K", "1e", 0.5, 0.5, 0], ["Pm", "1f", 0, 0.5, 0.5], ["Sm", "1g", 0.5, 0, 0.5], ["Se", "2m", 0.2391, 0, 0.7128], ["Se", "2n", 0.2639, 0.5, 0.2879]], "relaxed_in": "r²SCAN+rVV10", "starting_structure": "a calculated one from the Alexandria database"}, "values": {"band_gap_eV": 2.63, "gap_type": "direct", "valence_top_at": "Γ", "conduction_bottom_at": "Γ", "least_direct_gap_eV": 2.63}, "ground_state": {"method": "r²SCAN+rVV10", "program": "our DFT code", "energy_above_hull_meV_per_atom": 0, "band_gap_eV": 2.16, "magnetic_order_without_4f_moments": "none"}, "notes_on_the_results": {"notes": ["The conduction bands are as low at the zone-boundary point k = (0.5, 0.5, −0.5), to within 0.01 eV."]}, "run_times": {"this_property": ["Our DFT code, HSE06 single point with band energies (8 atoms, 48 k-points, bands at 4 k-points): 3.6 min on 16 vCPUs (Intel Xeon)."]}}